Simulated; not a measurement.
{"film": "amorphous Ga–Zn oxide (Ga:Zn = 5:1)", "defect": "an added water molecule", "series": "Water molecules in amorphous Ga–Zn oxide (Ga:Zn = 5:1), from site to site", "method": "Plane-wave PAW DFT in our DFT code, at the one k-point (¼, ¼, ¼) and at the film's own fixed lattice. r²SCAN found the structures, with the middle of a smooth cutoff at 330 eV in the searches and then at 540 eV. HSE06, DD-PBE0 and HISS are single points at those structures, at 510 eV. DD-PBE0 has 1/ε∞ = 0.309 of exact exchange, by the film's calculated ε∞, and HISS is a double range-separated hybrid. An even number of electrons was relaxed without spin, and then tested for a lower magnetic state in r²SCAN, but not in the hybrids. \"HSE06, relaxed\" is no single point, but has each structure converged again in HSE06. At each charge DFT relaxed starting structures about the site. Where a first round of those gave a form of the wanted sort, with an even number of electrons, a learned potential proposed more. The lowest form of that sort was taken, which needn't be the lowest in the cell. Where hops were searched, it then settled, step by step, into any lower minimum that it reaches with its charge kept, either over less than 0.2 eV or, if that minimum is no hop away, by a way no higher than its lowest hop. The film wasn't annealed about it. Only the neutral molecule was searched, whole or split into two hydroxyls. For those, each H in turn was also tried on every O within 6 Å of the chosen one, so they needn't be neighbours. The first starts lay within about 3.5 Å of the chosen O, and were followed wherever they relaxed to. No dispersion correction was added, which would lower a molecule's energy in the film. Its turning and rattling are treated as harmonic vibrations, which is crude in a wide void. A formation energy counts from the free molecule at rest. The edges are from a 2×2×2 mesh through Γ. Electrons that spread over more than a quarter of the atoms are the band's, and give no value. Atoms' charges and spins, lengths and harmonic wavenumbers are r²SCAN's, the last with all but the defect's own atoms held. A free energy adds the ideal gases, those atoms' modes and an O₂'s spin states, less the chosen O's three modes for each O of the film that those atoms include or replace, and no other change in the film's vibrations or edges. To see whether the glass itself had relaxed, each of r²SCAN's forms was undone and relaxed, which can miss a gain. A form one hop away wasn't, and may include one. It's the end of a hop that was recorded, and others may end lower. In, Ga and Zn count as bonded to O, F or N within 2.65, 2.35 and 2.5 Å, and to Cl within 0.35 more. Two anions are bonded within 2.1 Å, or 2.3 with Cl. A metal's count of O leaves out an added O₂. Its bond to O is broken or made if it passes that length by 0.15 Å on both sides. Coordinates are in Å from the middle of the defect's anions, or from the O that has most of a lone hole, as are a form's distances to the chosen site and to other forms. The film's change leaves out any atom that is added or taken out, with its bonds.", "film's_making": "The film is modelled by 8 cubic, periodic and stoichiometric cells of 174 atoms, with no surface and no hydrogen of their own. A learned potential cooled each from a melt, at 10 K/ps from 1,900 to 700 K, at no pressure. r²SCAN relaxed the cells to zero pressure, though a cube keeps a shear stress of about 1 GPa, and aged them: it put a vacancy (neutral, and +2) or a proton at each O, or a hydride beside each metal atom, relaxed, undid that and relaxed again, and kept any form that was over 0.04 eV lower with no O–O or metal–metal bond. A wider search can still find lower ones. A sputtered or ALD film isn't made so, and its structure may differ.", "known_errors": "At 30 sites of ten such defects in three compositions, r²SCAN's search was repeated with up to twice the starts and other random shakes. Of their 55 forms, 51 kept their energy within 0.05 eV. The other four differed by 0.3 to 0.5 eV (20 to 35% of r²SCAN's mean gap), two each way, so a search can miss a lower form. In cells four times as large, relaxed again in r²SCAN at the lower cutoff and with no new search, 55 formation energies moved by 0.13 eV, and 39 levels by 0.12 (root mean squares; both about 9% of that gap). Those of charged added O, of two holes and of two trapped electrons moved by up to 0.5. At the same structures, 16 r²SCAN levels differed in VASP by 0.04 eV, and 47 formation energies by 0.08 (root mean squares; 3 and 6% of that gap).", "lab_check": "No energy or level of this defect in an amorphous film was compared with a measurement, so those and their trends with composition are unchecked. In crystals, the enthalpies of making Zn(OH)₂, GaOOH and In(OH)₃ from their metals' oxides and water vapour were compared with measured ones, at 298 K and with r²SCAN's harmonic modes. HSE06's were 20% off (0.14 eV for each H₂O; a root mean square), within our bar of 0.2 eV, DD-PBE0's 19%, HISS's 18% and r²SCAN's 6%. HSE06's changes between metals were off by 97% of the measured changes (0.2 eV), which misses our bar of 50%, mostly as it binds GaOOH's water too weakly. The other hybrids' were about as far off, and r²SCAN's by 25%.", "cell": {"atoms": "Ga60 Zn12 O102", "side_Å": 12.83, "film's_density_g/cm³": 5.2}, "site": "cell 5, site 137, an O that was chosen beside its cell's widest void", "cell's_gap_eV": {"r²SCAN": 2.24, "HSE06": 3.39, "DD-PBE0": 4.71, "HISS": 4.43, "HSE06, relaxed": 3.41}, "charges": [{"charge": "0", "starting_structures": "181", "it_is": "a whole molecule", "its_anions": [{"atom": "O", "its_metals_(and_how_many_O_each_has)": "Ga at 2.05 Å (5 O)", "Bader_charge_e": -1.28}], "hydrogen": [{"nearest_O_Å": 1.046, "next_O_Å": 1.39, "between_those_O_Å": 2.42, "nearest_O's_metals": "Ga at 2.05 Å (5 O)", "other_H_Å": 1.601, "Bader_charge_e": 0.65}, {"nearest_O_Å": 0.98, "next_O_Å": 1.83, "between_those_O_Å": 2.77, "nearest_O's_metals": "Ga at 2.05 Å (5 O)", "other_H_Å": 1.601, "Bader_charge_e": 0.62}], "from_the_chosen_site_Å": 3.0, "film's_change": {"furthest_move": "Zn by 0.61 Å", "move_over_0.5_Å": "1 Zn", "bonds_broken": "1 Ga–O and 2 Zn–O", "bonds_made": "3 Ga–O and 1 Zn–O"}, "atoms_within_3.5_Å_xyz": "O 0.00 0.00 0.00; H 0.47 -0.85 0.10; H -0.29 0.02 -1.01; Ga 1.09 1.74 -0.04; O -0.42 0.21 -2.37; O -0.54 2.39 -0.71; O 0.03 -1.05 2.39; O 1.97 1.08 1.44; Ga -1.77 -0.87 1.89; O 0.78 -2.65 0.22; O 2.21 1.32 -1.45; O -2.30 -1.82 0.40; Ga 0.94 0.47 2.83; Ga -0.73 2.00 -2.54; O -2.61 0.72 2.03", "its_own_atoms'_wavenumbers_cm⁻¹": [3428, 2276, 1698, 1138, 886, 803, 428, 354, 208], "formation_energy_eV": {"r²SCAN": -0.57, "HSE06": -0.33, "DD-PBE0": -0.43, "HISS": -0.55, "HSE06, relaxed": -0.32}, "to_add_for_a_free_energy_eV": {"against": "0.01 bar of H₂O", "100 °C": 0.85}, "lowest_form_of_the_other_sort": {"it_is": "two hydroxyls", "its_anions": [{"atom": "O", "its_metals_(and_how_many_O_each_has)": "Ga at 1.86 Å (5 O), Ga at 1.95 Å (5 O)", "Bader_charge_e": -1.3}, {"atom": "O", "its_metals_(and_how_many_O_each_has)": "Ga at 1.89 Å (5 O), Zn at 2.03 Å (4 O)", "Bader_charge_e": -1.27}], "hydrogen": [{"nearest_O_Å": 0.967, "next_O_Å": 2.04, "between_those_O_Å": 2.9, "nearest_O's_metals": "Ga at 1.89 Å (5 O), Zn at 2.03 Å (4 O)", "other_H_Å": 4.975, "Bader_charge_e": 0.58}, {"nearest_O_Å": 0.982, "next_O_Å": 1.74, "between_those_O_Å": 2.7, "nearest_O's_metals": "Ga at 1.86 Å (5 O), Ga at 1.95 Å (5 O)", "other_H_Å": 4.975, "Bader_charge_e": 0.62}], "from_the_chosen_site_Å": 2.27, "film's_change": {"furthest_move": "O by 1.22 Å", "move_over_0.5_Å": "1 O, 1 Zn and 2 Ga", "bonds_broken": "2 Ga–O and 2 Zn–O", "bonds_made": "4 Ga–O and 1 Zn–O"}, "atoms_within_3.5_Å_xyz": "Zn -0.62 -0.29 -1.09; O 1.07 -0.87 -0.43; O 0.25 1.28 1.30; Ga 1.43 -0.26 1.32; O -2.18 0.40 -0.24; O 0.02 -1.46 1.93; O -0.02 1.46 -1.93; Ga -1.63 1.33 1.24; H -0.83 -0.99 2.09; H -0.37 2.30 -1.61; Ga 2.34 -0.90 -1.75; O -1.65 -2.64 0.08; O -1.32 -0.60 -2.96; O -2.06 0.14 2.59; O 3.35 0.04 0.99", "its_own_atoms'_wavenumbers_cm⁻¹": [3690, 3344, 1166, 916, 736, 624, 587, 463, 407, 403, 288, 178], "formation_energy_eV": {"r²SCAN": -0.22, "HSE06": 0.11, "DD-PBE0": 0.06, "HISS": 0.08, "HSE06, relaxed": 0.12}, "to_add_for_a_free_energy_eV": {"against": "0.01 bar of H₂O", "100 °C": 0.84}}}], "two_hydroxyls_over_the_whole_molecule_eV": {"r²SCAN": 0.35, "HSE06": 0.44, "DD-PBE0": 0.5, "HISS": 0.63, "HSE06, relaxed": 0.44}, "notes": ["At charge 0, the film doesn't go back once the defect is undone, but in r²SCAN stays 0.09 eV over where it began."], "note_on_the_runs": "A run of rough relaxations has up to four, with the time of all and the steps of the longest.", "run_times": ["rough r²SCAN relaxations of a search, in our DFT code, 49 runs (174 to 177 atoms): 95 to 3,684 s each on 4 vCPUs (AMD EPYC, Intel Xeon).", "relaxations with a learned potential, and not DFT (177 atoms): 9 s on one shared H100.", "r²SCAN relaxation and single point, in our DFT code, 5 runs (174 to 177 atoms): 148 to 468 s each on 8 vCPUs (AMD EPYC, Intel Xeon).", "single points in HSE06, DD-PBE0, HISS, with the search for lower states, in our DFT code, 3 runs (174 to 177 atoms): 39 to 43 s each on one H100.", "HSE06 relaxation and single point, in our DFT code, 3 runs (174 to 177 atoms): 21 to 24 s each on one H100.", "r²SCAN force constants by finite differences, in our DFT code, 3 runs (174 to 177 atoms): 405 to 765 s each on 8 vCPUs (AMD EPYC, Intel Xeon).", "the molecule H₂O in each method, with its modes, in our DFT code (3 atoms): 202 s on 8 vCPUs (AMD EPYC).", "single points in r²SCAN, HSE06, DD-PBE0, HISS, with the search for lower states, in our DFT code (174 atoms): 126 s on one H100.", "single points in HSE06, with the search for lower states, in our DFT code (174 atoms): 47 s on one H100."]}